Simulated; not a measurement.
{"formula": "Cu2AuSi", "space_group": "Pmmm", "property": "electric field gradients and quadrupole couplings", "method": {"name": "r²SCAN", "program": "dft", "known_error": "These runs use's own PAW data, which differ from the ground state's."}, "notes": ["The gradients are for atoms at rest. Vzz is the tensor's principal value of largest size. A coupling is the size of eQVzz/h, for the isotope's tabulated quadrupole moment Q (Stone, IAEA, INDC(NDS)-0833, 2021).", "Spin–orbit coupling is left out, which can move the gradients at and beside Au. In our tests it moved some heavy elements' by next to nothing, and Bi's in Bi₂Se₃ by over half."], "caution": "Some of these results are doubtful; see the notes after them.", "structure": {"cell": {"a": 2.902, "b": 3.529, "c": 5.261}, "sites": [["Cu", "2q", 0, 0, 0.2698], ["Au", "1f", 0.5, 0.5, 0], ["Si", "1h", 0.5, 0.5, 0.5]], "relaxed_in": "r²SCAN", "starting_structure": "a calculated one from the Alexandria database"}, "values": {"sites": {"Cu": {"Vzz_1e21_V_per_m2": -2.8, "asymmetry": 0.13, "isotope": "63Cu", "quadrupole_coupling_size_MHz": 14.9, "highest_NQR_line_MHz": 7.47}, "Au": {"Vzz_1e21_V_per_m2": 2.79, "asymmetry": 0.82, "Vzz_axis": "along b", "isotope": "197Au", "quadrupole_coupling_size_MHz": 36.9, "highest_NQR_line_MHz": 20.4}, "Si": {"Vzz_1e21_V_per_m2": 1.98, "asymmetry": 0.65}}}, "ground_state": {"method": "r²SCAN", "program": "dft", "energy_above_hull_meV_per_atom": 98, "magnetic_order": "none"}, "notes_on_the_results": {"notes": ["By Löwdin's projections in the DFT code, Au's d orbitals hold 9.68 electrons, and dxy + dx²−y² − (dxz + dyz)/2 − dz² is −0.05, with z along the axis of Vzz. These counts move charge from anions to cations, so they compare only between sites with like neighbours, and to about 0.03 electron. A positive imbalance makes Vzz more positive, but uneven p orbitals, which aren't counted, often outweigh it.", "The gradient at Au is less sure than the known error says. Those of linear gold(I) were 11 to 38% too small, and those of square-planar gold(III) up to 1.9 mm/s off, most of all where the measured one is near zero.", "At Cu and Si, a coarser mesh of k-points may change the gradient by up to a quarter, or by 0.04 × 10²¹ V/m² where it is small.", "Where the asymmetry is near 1, Vzz's sign and axis say little.", "The remaining notes are on the crystal's structure and ground state.", "The crystal's relaxation began in space group P2/m with 4 atoms in the primitive cell, and ended within 0.03 Å of the higher symmetry of space group Pmmm."]}, "run_times": {"this_property": ["r²SCAN single point with electric field gradients (4 atoms, 17,820 k-points): 90 s on 4 vCPUs (Intel Xeon).", "r²SCAN single point with electric field gradients on a coarser k-mesh as a check (4 atoms, 7,040 k-points): 33 s on 4 vCPUs (Intel Xeon).", "r²SCAN single point (4 atoms, 3,744 k-points): 16 s on 4 vCPUs (AMD EPYC).", "Together these used 9.3 vCPU-minutes."]}}